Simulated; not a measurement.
{"formula": "C13H21BrN2O", "space_group": "P-1", "property": "effective masses", "method": {"name": "r²SCAN+rVV10 without spin–orbit coupling or phonons, as the bare bands' conductivity masses, averaged over each edge's carriers at 300 K", "program": "The DFT code and BoltzTraP2 26.3.1"}, "notes": ["A carrier's mass is the harmonic mean over directions.", "The distance to the next band is the least at one k-point, among the states within 0.1 eV of the edge.", "A density-of-states mass gives the effective density of states at 300 K, and can lie under the conductivity mass where a band isn't parabolic.", "Values are capped at 50 mₑ. A heavier mass is only rough, and the interpolation's noise can make it far too light.", "Coordinates of k are in the reciprocal axes of the conventional cell.", "The remaining notes are on the crystal's structure and ground state.", "In a crystal of molecules, the gap in r²SCAN+rVV10 was typically 35 to 45% narrower than by G₀W₀ in our tests."], "values": {"electron_mass_mₑ": 7.0, "electron_masses_by_direction_mₑ": {"at 13° from [1−10]": 3.7, "at 14° from [011]": 8.4, "at 19° from [11−1]": 28}, "electron_density_of_states_mass_mₑ": 6.7, "effective_density_of_conduction_states_at_300_K_per_cm3": 4.3e+20, "conduction_bottom_at": "zone-boundary point k = (0, 0.5, 0.5)", "distance_to_the_next_conduction_band_eV": 0.07, "hole_mass_mₑ": 25, "hole_masses_by_direction_mₑ": {"at 18° from a": 16, "at 11° from b": 24, "at 5° from the normal to the ab plane": "over 50"}, "hole_density_of_states_mass_mₑ": 11, "effective_density_of_valence_states_at_300_K_per_cm3": 9.5e+20, "valence_top_at": "zone-boundary point k = (0.5, 0.5, 0.5)", "distance_to_the_next_valence_band_eV": 0.0}, "structure": {"cell": {"a": 8.731, "b": 8.888, "c": 9.681, "alpha": 76.81, "beta": 67.11, "gamma": 83.55}, "sites": [["C", "2i", 0.0131, 0.166, 0.3227], ["C", "2i", 0.0295, 0.8007, 0.8051], ["C", "2i", 0.0822, 0.5823, 0.1299], ["C", "2i", 0.1027, 0.8192, 0.5322], ["C", "2i", 0.1516, 0.8642, 0.0815], ["C", "2i", 0.1934, 0.7537, 0.7817], ["C", "2i", 0.2132, 0.7051, 0.0467], ["C", "2i", 0.2668, 0.7733, 0.5077], ["C", "2i", 0.2578, 0.4174, 0.4138], ["C", "2i", 0.3096, 0.7419, 0.6355], ["C", "2i", 0.3162, 0.1617, 0.566], ["C", "2i", 0.3807, 0.3212, 0.4756], ["C", "2i", 0.4355, 0.6785, 0.7988], ["H", "2i", 0.0299, 0.3874, 0.8961], ["H", "2i", 0.0303, 0.8942, 0.0736], ["H", "2i", 0.0462, 0.5711, 0.253], ["H", "2i", 0.0633, 0.1917, 0.0832], ["H", "2i", 0.0628, 0.8465, 0.4362], ["H", "2i", 0.1396, 0.127, 0.3086], ["H", "2i", 0.1389, 0.8646, 0.1981], ["H", "2i", 0.1317, 0.4707, 0.1004], ["H", "2i", 0.1479, 0.443, 0.5096], ["H", "2i", 0.2023, 0.1749, 0.6638], ["H", "2i", 0.2395, 0.9533, 0.0048], ["H", "2i", 0.2178, 0.3543, 0.3497], ["H", "2i", 0.322, 0.6718, 0.0776], ["H", "2i", 0.2903, 0.0986, 0.4933], ["H", "2i", 0.3111, 0.5265, 0.3404], ["H", "2i", 0.3569, 0.7642, 0.3949], ["H", "2i", 0.411, 0.1078, 0.1017], ["H", "2i", 0.4055, 0.0943, 0.6105], ["H", "2i", 0.4095, 0.3816, 0.549], ["H", "2i", 0.4737, 0.951, 0.1713], ["H", "2i", 0.4712, 0.3556, 0.1521], ["O", "2i", 0.4195, 0.0485, 0.1966], ["N", "2i", 0.2782, 0.7118, 0.8803], ["N", "2i", 0.4599, 0.6953, 0.6516], ["Br", "2i", 0.3904, 0.2894, 0.8862]], "relaxed_in": "r²SCAN+rVV10", "starting_structure": "a measured one from the Crystallography Open Database"}, "ground_state": {"method": "r²SCAN+rVV10", "program": "dft", "energy_above_hull_meV_per_atom": 110, "magnetic_order": "none"}, "notes_on_the_results": {"notes": ["Holes, whose edge lies at the zone-boundary point k = (0.5, 0.5, 0.5): 15.7 mₑ at 18° from a, 23.6 at 11° from b and 73 at 5° from the normal to the ab plane, with a harmonic mean of 25.0. Their density-of-states mass, with all bands and valleys, is 11.3 mₑ. At the edge's own wavevector, the next band lies 0.06 eV lower. Among the states within 0.1 eV of the edge, that vertical distance falls to zero.", "The remaining notes are on the crystal's structure and ground state.", "Its volume ends 6% smaller than in the measured structure from which it began. The calculation leaves out thermal and zero-point expansion."], "on_the_method": {"known_error": "We have no test on crystals of molecules or on bands as narrow as its electrons' and holes', whose masses depend strongly on the functional, and whose real carriers often hop as small polarons."}}, "run_times": {"this_property": ["r²SCAN+rVV10 single point with band energies, 4 runs (76 atoms, 18 k-points): from 27 s (bands at 254 k-points) to 1.9 min (bands at 320 k-points) on 16 vCPUs, summing to 4.4 min.", "BoltzTraP2, band interpolation and Boltzmann transport (76 atoms, 10 bands, 264 irreducible k-points): 4 s on 4 vCPUs (Intel Xeon).", "Together these used 71 vCPU-minutes."]}}